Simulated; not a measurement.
{"formula": "V2SiO4", "space_group": "Fd-3m", "property": "altermagnetism and spin splitting", "method": {"name": "r²SCAN+U (U = 1 eV on V)", "program": "dft", "known_error": "Its classing of a given order agreed with a second analysis for all 137 antiferromagnets in our tests, so it is as sure as the calculated order and structure."}, "notes": ["These values belong to the calculated collinear order, which may well not be the real one, and another order would have others.", "The remaining notes are on the crystal's structure and ground state.", "In our tests on oxides, the gap in r²SCAN with a U missed measured ones by 0.5 eV on average, and was about as often too wide as too narrow.", "r²SCAN+U can choose the wrong magnetic order, or give one to a crystal that really has none."], "caution": "The crystal's structure or ground state is in some doubt; see the notes after the results.", "values": {"is_altermagnet": false, "largest_spin_moment_within_a_sphere_μB": 2.14, "best_other_order_less_best_altermagnet_meV_per_magnetic_atom": -7.4}, "structure": {"origin_choice": 2, "cell": {"a": 8.24}, "sites": [["V", "16c", 0, 0, 0], ["Si", "8b", 0.375, 0.375, 0.375], ["O", "32e", 0.2596, 0.2596, 0.2596]], "relaxed_in": "r²SCAN+U (U = 1 eV on V)", "starting_structure": "a calculated one from the Materials Project"}, "ground_state": {"method": "r²SCAN+U", "program": "dft", "energy_above_hull_meV_per_atom": 0, "magnetic_order": "antiferromagnetic"}, "notes_on_the_results": {"notes": ["In the calculated order, spins are opposed in 2/3 of the V–V pairs at 2.91 Å. The real crystal's pattern can be another.", "It isn't an altermagnet, since a translation takes one spin's atoms to the other's, which makes the two spins' bands the same at every k-point. Of the orders that were searched, the best altermagnet lies 7.4 meV per V higher. That compares the best order of each sort on the structure and k-points of the search's rougher runs, and so leaves out what each gains by relaxing.", "The remaining notes are on the crystal's structure and ground state.", "The crystal's relaxation began in space group Imma with 14 atoms in the primitive cell, and ended within 0.03 Å of the higher symmetry of space group Fd-3m.", "In its magnetic order, a distortion shifts atoms by up to 0.04 Å, which is averaged out in the structure that is given."]}}